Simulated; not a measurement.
{"step": "cyclo[CCH(O)CHCHCHCH2]* → cyclo[CCH(O)CHCHCHCH]* + H*", "face": "Rh(211)", "about": "Part of a network of reactions for the thermal atomic layer deposition of Rh on itself. The slab was cut from the crystal at rev-vdW-DF2's lattice (a = 3.811 Å), and is 8.4 Å thick, with its lowest 50% of atoms held. It has (111) terraces three atoms wide, between (100) steps. In rev-vdW-DF2's tests of this slab with Cl, CO and an adatom, a finer k-mesh than the energies' moved an energy of adsorption by up to 0.02 eV (1.3%), a wider cell (where the site was the same) by 0.006 eV (0.4%), and more held layers by 0.03 eV (1.7%), where the percentages are of those energies' mean size. The clean slab has no moment in rev-vdW-DF2, but r²SCAN+rVV10 has a magnetic state that is 2 meV an atom lower, which isn't used.", "method": "Plane-wave PAW DFT in our DFT code. rev-vdW-DF2 made the structures and vibrations, from starts that learned potentials proposed, and r²SCAN+rVV10, optB88-vdW and RPBE are single points on those structures. optB88-vdW is close kin to rev-vdW-DF2, so their agreement shows little, and RPBE has no dispersion, so it binds large fragments too weakly. A star marks what is adsorbed. Each fragment is alone in its cell on a clean face, where a film that grows is crowded and rough. Energies are electronic, with no zero-point energy unless they say so. The slab is Rh72, with its lowest 36 atoms held, in a cell of 1.07 nm² by 25 Å, with a dipole correction. Its k-mesh is 2×2 shifted for structures and 3×3 for energies, which are extrapolated from a Gaussian smearing of 0.2 eV. Each energy had a search for lower electronic states. rev-vdW-DF2's also tested for a magnet, and the other methods have spin only where it found one. Wavenumbers are with the slab held still, so by the reduced mass the stretch of a bond to one of its atoms is too low, by up to about half where that atom is much the lighter. Reactants and products are each at their lowest found, and apart, from runs that aren't among those timed here. Atoms count as bonded within 1.22 times the sum of their covalent radii plus 0.1 Å, and hollows of different stacking aren't told apart.", "search": "The learned potential PET-MAD began 18 scans and 40 guesses with the bonds half made, and refined the lowest, which it also tried at 24 other places. Another learned potential climbed from 32 copies of the lowest tops. DFT tried 3 of the lowest paths, and a lower one may exist. Moves between sites and conformers are taken to be faster than the step. One calculator jumped between all these structures, which is the likely cause of any warning on its trajectory's energy.", "known_errors": ["Against 15 barriers of small molecules on Ru, Rh, Ir and NiAl, derived from measurements (three are those of functionals that match molecular beams, one of them RPBE), the mean absolute error was 0.41 eV (46% of the mean size) in rev-vdW-DF2, 0.50 (55%) in r²SCAN+rVV10, 0.35 (39%) in optB88-vdW and 0.16 (18%) in RPBE. On average rev-vdW-DF2 put the 7 from the gas 0.56 eV (77%) too low, the 5 splittings on the surface 0.29 eV (31%) too low and the 3 recombinations 0.28 eV (22%) too high. In rev-vdW-DF2, 29 differences between them of over 0.2 eV (0.87 on average) were 58% off, and 86% had the right sign. So rev-vdW-DF2 missed our pass mark (0.2 eV and 25%, with differences under 50% off and 85% right in sign). RPBE met it. Trends between faces are barely tested. No measured case had a halogen, a precursor or a large ligand, or was on Mo or a silicide.", "A random 162 steps were searched again on PET-MAD alone, about three times as hard and from another seed. In rev-vdW-DF2 its top was over 0.1 eV lower (about 14% of a typical barrier) in 24, and that much higher in 11. Only 10 of the lower ones were converged saddles that lead to the products, and those were at most 0.5 eV lower.", "As a test of the program alone, VASP made r²SCAN+rVV10 single points on the same structures for 1099 steps of smaller fragments without spin. Its barriers differed from our DFT code's by a mean 0.004 eV (0.6% of their mean size), and by at most 0.03."], "outcome": "The top is a saddle that was converged on DFT's forces, with a negative curvature along its mode. DFT relaxations from its two sides gave the structures before and after it. Those could stop at 0.05 eV/Å, so either may be a shelf and no true minimum.", "top_above_the_reactants_eV": {"rev-vdW-DF2": 0.76, "r²SCAN+rVV10": 0.78, "optB88-vdW": 0.83, "RPBE": 0.87, "range": "0.11 eV, 14% of their mean size (0.07 eV without RPBE)"}, "reaction_energy_eV": {"rev-vdW-DF2": -0.29, "r²SCAN+rVV10": -0.35, "optB88-vdW": -0.24, "RPBE": -0.24, "range": "0.11 eV, 39% of their mean size (0.11 eV without RPBE)", "signs": "agree"}, "rates": {"about": "By transition-state theory, at kT/h over the highest in free energy of the top and the two sides, with no tunnelling, diffusion or count of equivalent paths. Where two fragments meet, a constant is per site, and is to be multiplied by both coverages. The adsorbate's atoms vibrate harmonically on a rigid slab, with imaginary modes and those under 50 cm⁻¹ raised to that, which understates the entropy of what is loosely bound.", "°C": [200, 300, 400], "forward": {"rev-vdW-DF2_zero_point_change_to_the_top_eV": -0.2, "rev-vdW-DF2_prefactor_over_the_top_at_300_°C_per_s": "1.5e+13", "log10_rate_constant_per_s": {"rev-vdW-DF2": [7.1, 8.2, 9.0], "r²SCAN+rVV10": [6.8, 8.0, 8.9], "optB88-vdW": [6.4, 7.6, 8.5], "RPBE": [5.9, 7.2, 8.2], "range": [1.2, 1.0, 0.8], "range_without_RPBE": [0.7, 0.6, 0.5]}}, "backward": {"rev-vdW-DF2_zero_point_change_to_the_top_eV": -0.06, "rev-vdW-DF2_prefactor_over_the_top_at_300_°C_per_s": "8.3e+12", "log10_rate_constant_per_s": {"rev-vdW-DF2": [2.3, 4.2, 5.5], "r²SCAN+rVV10": [1.5, 3.5, 5.0], "optB88-vdW": [2.1, 4.1, 5.4], "RPBE": [1.7, 3.7, 5.1], "range": [0.8, 0.7, 0.5], "range_without_RPBE": [0.8, 0.7, 0.5]}}}, "in_rev-vdW-DF2": {"apart": {"cyclo[CCH(O)CHCHCHCH2]*": "O to 2 Rh; C to 2 Rh; C to 1 Rh (×3)", "H*": "H to 2 Rh", "cyclo[CCH(O)CHCHCHCH]*": "O to 2 Rh; C to 2 Rh; C to 1 Rh (×4)"}, "along_the_path": {"before": {"eV_against_the_top_on_the_structures_mesh": -0.77, "parting_C5–H7_Å": 1.11, "bonded": "O to 2 Rh; C to 2 Rh; C to 1 Rh (×3)"}, "top": {"eV_against_the_top_on_the_structures_mesh": 0.0, "parting_C5–H7_Å": 1.7, "bonded": "O to 2 Rh; C to 2 Rh; H to 2 Rh; C to 1 Rh (×3)"}, "after": {"eV_against_the_top_on_the_structures_mesh": -1.09, "parting_C5–H7_Å": 3.77, "bonded": "O to 2 Rh; C to 2 Rh; C to 1 Rh (×4); H to 2 Rh"}}, "at_the_top": {"bonds_to_the_slab_Å": {"O1–Rh(s)": [2.08, 2.12], "C4–Rh(s)": [2.01, 2.09], "H7–Rh(s)": [1.76, 1.89], "C8–Rh(s)": [2.19], "C10–Rh(s)": [2.46], "C12–Rh(s)": [2.1]}, "own_bonds_Å": {"O1–C2": 1.43, "C2–C4": 1.53, "C4–C5": 1.47, "C5–C8": 1.45, "C8–C10": 1.45, "C2–C12": 1.53, "C10–C12": 1.45}, "bader_charge_e": -0.76, "bader_charges_e": {"O1": -0.93, "C2": 0.51, "C4": -0.19, "C5": -0.04, "C8": -0.07, "C10": -0.1, "C12": -0.07}, "work_function_eV": {"clean": 5.15, "with_it": 4.41}, "d_band_centre_of_the_bonded_atoms_when_clean_eV": -1.77, "largest_move_of_a_slab_atom_Å": 0.15, "wavenumbers_cm-1": "746i 107 178 235 265 310 313 384 433 459 490 511 552 644 702 759 784 798 845 890 908 934 964 977 1041 1072 1106 1176 1207 1242 1263 1282 1345 1356 2810 2917 2991 2992 3050", "structure_Å": "O1 0.00 0.00 0.76; C2 -0.64 1.11 1.38; H3 -0.82 0.81 2.44; C4 -1.97 1.50 0.74; C5 -2.59 2.67 1.37; H6 -3.39 2.55 2.10; H7 -3.86 3.08 0.31; C8 -1.74 3.84 1.49; H9 -2.13 4.71 2.04; C10 -0.31 3.63 1.49; H11 0.29 4.42 1.98; C12 0.29 2.32 1.35; H13 1.23 2.17 1.90; Rh(s) 0.42 0.19 -1.32; Rh(s) -1.08 -1.62 0.03; Rh(s) -1.69 1.86 -1.30; Rh(s) -3.16 0.07 -0.02; Rh(s) -3.77 3.57 -1.38; Rh(s) -5.21 1.80 0.01; Rh(s) -1.37 4.44 -0.58; Rh(s) 0.80 2.74 -0.65"}}, "run_times": ["a search for a fragment's poses with the learned potential PET-MAD (85 atoms): 671 s on 16 vCPUs (AMD EPYC).", "a search for a step's saddles with the learned potential PET-MAD (85 atoms): 835 s on 16 vCPUs (AMD EPYC).", "rev-vdW-DF2 search for a saddle and its ends in our DFT code, with the learned potential PET-MAD choosing the steps, 2 runs (85 atoms): 1,091 to 1,445 s each on 16 vCPUs (Intel Xeon).", "rev-vdW-DF2 relaxation of a slab in our DFT code (72 atoms): 34 s on 16 vCPUs (AMD EPYC).", "rev-vdW-DF2 single point on a slab in our DFT code, with a search for lower electronic states, 3 runs (72 to 85 atoms): 25 to 363 s each on 16 vCPUs (AMD EPYC).", "r²SCAN+rVV10 single point on a slab in our DFT code, with a search for lower electronic states, 2 runs (72 to 85 atoms): 122 to 209 s each on 16 vCPUs (AMD EPYC).", "optB88-vdW single point on a slab in our DFT code, with a search for lower electronic states, 2 runs (72 to 85 atoms): 38 to 52 s each on 16 vCPUs (AMD EPYC).", "RPBE single point on a slab in our DFT code, with a search for lower electronic states, 2 runs (72 to 85 atoms): 29 to 62 s each on 16 vCPUs (AMD EPYC, Intel Xeon).", "searches for saddles and their ends with a learned potential, and not DFT (85 atoms): 24 s on one shared H100.", "rev-vdW-DF2 force constants of an adsorbate by finite differences in our DFT code, 3 runs (85 atoms): 610 to 1,046 s each on 16 vCPUs (Intel Xeon)."]}